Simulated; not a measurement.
{"formula": "Ba3Tb2O5Cl2", "space_group": "I4/mmm", "property": "band gap under pressure", "method": {"name": "r²SCAN, from cells of slightly less and more volume with the shape and atoms relaxed, at 0 K", "program": "our DFT code", "known_error": "In our tests of r²SCAN on nine mostly stiff crystals without moments, the gap's dE/d ln V was on average 1.0 eV from the measured one and its dE/dP 7 meV per GPa, though a soft crystal's error per GPa can be many times that; none of those tests used our PAW files with 4f in the core."}, "notes": ["With 4f held in the core, the band edges are those of the other electrons, and the real crystal may have a 4f level between them.", "The remaining notes are on the crystal's structure and ground state.", "Tb is calculated as trivalent, with its 4f electrons held in the core, so their moment and levels are left out. Its PAW file is pslibrary's, regenerated with an added f projector that was set by agreement with VASP.", "Tb's filled 4f level can really lie above the anions' bands, and narrow the gap greatly.", "The gap in r²SCAN is usually too narrow, unless a real 4f level lies inside it."], "values": {"gap_slope_with_pressure_meV_per_GPa": -19.2, "gap_slope_with_log_volume_eV": 1.35, "least_direct_gap_slope_with_log_volume_eV": 1.29, "hydrostatic_bulk_modulus_GPa": 70.5}, "structure": {"cell": {"a": 4.444, "c": 24.975}, "sites": [["Ba", "2a", 0, 0, 0], ["Ba", "4e", 0, 0, 0.162], ["Tb", "4e", 0, 0, 0.4141], ["O", "2b", 0, 0, 0.5], ["O", "8g", 0, 0.5, 0.0975], ["Cl", "4e", 0, 0, 0.2944]], "relaxed_in": "r²SCAN", "starting_structure": "a calculated one from the Open Quantum Materials Database"}, "ground_state": {"method": "r²SCAN", "program": "our DFT code", "energy_above_hull_meV_per_atom": 6, "band_gap_eV": 4.0, "magnetic_order_without_4f_moments": "none"}, "notes_on_the_results": {"notes": ["With 2% less and more volume (steps of 0.02 in ln V), and the shape and atoms relaxed, the pressure changes by +1.52 and −1.30 GPa, which is a bulk modulus of 70.5 GPa. Each 1% of volume changes a by 0.24% and c by 0.51%.", "The r²SCAN gap changes by −25 meV when squeezed and by +29 meV when stretched, so dE/d ln V is 1.35 eV and dE/dP is −19.2 meV per GPa.", "The least direct gap changes by −23 meV when squeezed and by +28 meV when stretched, so its dE/d ln V is 1.29 eV and its dE/dP is −18.3 meV per GPa."]}, "run_times": {"this_property": ["Our DFT code, r²SCAN relaxation in a fixed cell, 7 runs (12 atoms, 144 k-points): from 10 s to 23 s (both of those: 5 steps) on 16 vCPUs (AMD EPYC), summing to 1.7 min.", "Our DFT code, r²SCAN single point with band energies, 3 runs (12 atoms, 49 k-points, bands at 26 k-points): 13 to 15 s each on 4 vCPUs (AMD EPYC), summing to 42 s.", "Together these used 30 vCPU-minutes."]}}